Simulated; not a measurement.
{"formula": "HfZrC", "space_group": "C2/m", "property": "plasma frequency and Fermi velocity", "method": {"name": "r²SCAN", "program": "The DFT code and BoltzTraP2 26.3.1", "known_error": "In our tests on 28 metals, its plasma frequencies missed the measured ones by 13% in the median and were mostly too high, most of all in the magnets Fe and FeSn, at 1.7 and 2.6 times the measured."}, "notes": ["BoltzTraP2 interpolated the bands from 1566 irreducible k-points. The sums over the Fermi surface are at 300 K, without spin–orbit coupling. The plasma frequency is Drude's, unscreened. All electrons are taken to have one mean free path λ, which isn't calculated. Correlations that make electrons heavier are left out."], "values": {"plasma_frequency_eV": 3.4, "rms_fermi_velocity_1e5_m_per_s": 3.48, "resistivity_times_mean_free_path_1e-16_ohm_m2": 16.6, "lowest_plasma_frequency_eV": 2.46, "highest_plasma_frequency_eV": 4.07, "resistivity_times_mean_free_path_along_best_axis_1e-16_ohm_m2": 12.2, "resistivity_times_mean_free_path_along_worst_axis_1e-16_ohm_m2": 27.5}, "structure": {"cell": {"a": 12.069, "b": 3.295, "c": 5.744, "beta": 116.97}, "sites": [["Hf", "4i", 0.1339, 0, 0.473], ["Zr", "4i", 0.3686, 0, 0.0307], ["C", "4i", 0.2508, 0, 0.2547]], "relaxed_in": "r²SCAN", "starting_structure": "a calculated one from the Alexandria database"}, "ground_state": {"method": "r²SCAN", "program": "dft", "energy_above_hull_meV_per_atom": 58, "magnetic_order": "none"}, "notes_on_the_results": {"notes": ["The plasma frequency is 4.07 eV at 3° from c, 3.48 along b and 2.46 at 3° from the normal to the bc plane, with a root mean square of 3.40. On their own k-mesh, these sums have 0.62 states per eV and atom at the Fermi level.", "The resistivity times λ is 12.2 × 10⁻¹⁶ Ω m² along c, 16.1 along b and 27.5 normal to the bc plane, with a harmonic mean of 16.6."]}, "run_times": {"this_property": ["r²SCAN single point with band energies (6 atoms, 480 k-points, bands at 214 k-points): 25 s on 4 vCPUs (AMD EPYC).", "r²SCAN single point with band energies, 4 runs (6 atoms, 480 k-points): from 8 s (bands at 320 k-points) to 17 s (bands at 1,566 k-points) on 16 vCPUs (AMD EPYC), summing to 46 s.", "BoltzTraP2, band interpolation and Boltzmann transport, 3 runs (6 atoms, 5 bands): from 3 s (214 irreducible k-points) to 11 s (1,566 irreducible k-points) on 4 vCPUs (AMD EPYC), summing to 18 s.", "Together these used 15 vCPU-minutes."]}}